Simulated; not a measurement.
{"formula": "YAu2ZnAl2", "space_group": "P-3m1", "property": "optical response and colour of a metal", "method": {"name": "r²SCAN", "program": "dft", "known_error": "In our tests on 21 metals, its reflectance near 633 nm missed the measured one by 4 percentage points in the median, but by 19 to 28 in copper, TiN and AuAl₂, and in an earlier test by 38 in VN."}, "notes": ["The spectrum is that of independent particles, without local fields or spin–orbit coupling. The free electrons' damping isn't calculated, but taken as 0.1 eV. The transitions between bands are smeared by 0.1 eV, and their lifetimes, which would smooth peaks and dips, are left out.", "A reflectance is a flat surface's at normal incidence, and the colour is that of its mirror reflection in daylight. They and ε are means over polarisations. The film is free-standing and has that mean ε, and the sunlight is AM1.5G. The sphere is far smaller than the wavelength, and a value for a range is a mean over photon energy. The dip is the lowest clear local minimum from 390 to 750 nm, and its place is only rough.", "r²SCAN puts the filled d bands of Au too high, so any transitions from them begin too low, in a true metal by some tenths of an eV.", "The lowest plasmon is taken as the first energy at which ε₁ rises through zero with an ε₂ under 2, or under 5 if that zero is sharp. The strongest peak of energy loss can lie far higher. Over 8 eV ε₁ often grazes zero, so the plasmon can be many eV wide, and another zero could have counted. Its energy hasn't been tested against measurement."], "values": {"unscreened_plasma_energy_of_free_electrons_eV": 5.97, "least_unscreened_plasma_energy_over_polarisations_eV": 4.95, "polarisation_of_plasmon_and_onset": "across c", "lowest_plasmon_eV": 14.05, "interband_onset_eV": null, "reflectance_percent": {"450 nm": 50, "550 nm": 53, "633 nm": 62, "650 nm": 63}, "permittivity_at_633_nm": {"ε1": -8.0, "ε2": 16}, "dip_in_reflectance": {"wavelength_nm": 480, "reflectance_percent": 48}, "interband_ε2": {"0.5 eV": 43, "0.75 eV": 36, "1 eV": 24, "1.25 eV": 21, "1.5 eV": 27, "2 eV": 15, "3 eV": 18, "5 eV": 7.8}, "plasmonic_quality_−ε1/ε2_at_633_nm": 0.49, "colour_CIELAB": {"L*": 79, "a*": 6, "b*": 4, "C*": 7}, "sunlight_absorbed_by_an_opaque_piece_percent": 36, "daylight_through_a_10_nm_film_percent": 30, "width_of_hyperbolic_range_eV": 0.0, "absorption_of_a_small_sphere_in_water_um2_per_um3": {"400 to 700 nm": 17, "700 to 1350 nm": 4.7}, "mean_interband_ε2_from_800_to_2500_nm": 30}, "structure": {"cell": {"a": 4.36, "c": 6.796}, "sites": [["Y", "1a", 0, 0, 0], ["Au", "2d", "1/3", "2/3", 0.2783], ["Zn", "1b", 0, 0, 0.5], ["Al", "2d", "1/3", "2/3", 0.6869]], "relaxed_in": "r²SCAN", "starting_structure": "a calculated one from the Alexandria database"}, "ground_state": {"method": "r²SCAN", "program": "dft", "energy_above_hull_meV_per_atom": 76, "magnetic_order": "none"}, "notes_on_the_results": {"notes": ["The free electrons' plasma energy is 5.97 eV (6.4 across c and 5.0 along c). The plasmon is given for light polarised across c, where the crystal conducts best. That polarisation's ε₁ first rises through zero at 2.43 eV, but with an ε₂ of 13 that is too damped to count as a plasmon. The lowest zero that is sharp, or has little loss, is the plasmon at 14.05 eV.", "Up to 8 eV, the mean ε₂ of the transitions between bands has local peaks of 29 at 1.4 eV and 18 at 2.9 eV. For light polarised across c, the ε₂ of the transitions between bands is already over 1 at 0.3 eV, the lowest energy that is looked at, so no onset is given. A clear window, in which it stays under 1 just above the plasmon, is looked for only where the plasmon lies under 5 eV.", "At 633 nm, depending on the polarisation, it reflects 61% across c and 64% along c, a contrast of 3 points.", "The absorption of a small sphere of it in water has no strong, clear peak between 0.5 and 5 eV, but rises to 73 μm² per μm³ by 5 eV. The sphere's plasmon needs ε₁ near −3.5 and a small ε₂.", "From 4.18 eV to 4.70 eV, ε₁ is negative for one polarisation and positive for another, and that is the widest of several such stretches. But to count as hyperbolic it has to be larger in size than ε₂ in both, and no such range is 0.05 eV wide. Within that stretch it comes nearest at 4.52 eV, where ε is −3.0 + 6.7i across c and 1.4 + 9.2i along c."]}, "run_times": {"this_property": ["r²SCAN single point with independent-particle optics (6 atoms, 700 k-points, 74 bands, k·p interpolation between the k-points): 43 s on 4 vCPUs (AMD EPYC)."]}}